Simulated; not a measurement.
{"formula": "Ag2CuBr6", "space_group": "P2_1/c", "property": "orbital make-up of the electronic states", "method": {"name": "r²SCAN+U+rVV10 (U = 3 eV on Cu), with Löwdin's projections of the states", "program": "our DFT code", "known_error": "In our tests on eleven compounds of Cr to Ni, VASP's U, which acts on other orbitals than our DFT code's, gave the d states 1 to 9 points more of the valence edge, in one made the lowest empty state another band's, and moved the d states' centre up by up to 0.4 eV and the anion's p down by up to 0.6 in the five where those were compared, while another choice of orbitals often changes a share by 10 to 60% of itself."}, "notes": ["Our DFT code projects the states on free atoms' orbitals, made orthogonal by Löwdin's method, and our own script averages over energy, so counts and shares are approximate.", "A shell's centre is the mean energy of the middle 80% of its filled states, over all its element's atoms, and its marks are the means around their 10% and 90% points. Its count includes its share of the bonds, so a formally empty shell has one too.", "Energies are from the Fermi level, and states are counted down to −12 eV, or −17 for Br 4p. A shell may have gaps between its marks, so its centre is a mean and needn't be a level. Weight in a distant band can pull a mark far out, and the centre too.", "The U lowers the filled states of the shell that it acts on and raises the empty ones, so these figures depend on its size.", "Densities of states are of both spins, and are converged to about 5%, except beside narrow peaks and in dips. Those at the Fermi level are averaged over about 0.1 eV, so beside a steep edge they take in its tail.", "The rest of the states lies in shells that aren't named, such as most elements' outer s, or in no orbital, as between the atoms. Most metals' empty p shells aren't projected on, so their neighbours' counts and shares take in part of that weight.", "These states are calculated without spin–orbit coupling, which would split Br 4p.", "The remaining notes are on the crystal's structure and ground state.", "r²SCAN+U+rVV10 can choose the wrong magnetic order, or give one to a crystal that really has none."], "caution": "The crystal's structure or ground state is in some doubt; see the notes after the results.", "values": {"filled_shells": {"Ag 4d": {"electrons_per_atom": 9.6, "centre_eV": -3.63, "lower_mark_eV": -5.0, "upper_mark_eV": -1.9}, "Cu 3d": {"electrons_per_atom": 9.5, "centre_eV": -3.66, "lower_mark_eV": -5.1, "upper_mark_eV": -2.2}, "Br 4p": {"electrons_per_atom": 5.4, "centre_eV": -2.35, "lower_mark_eV": -4.8, "upper_mark_eV": -0.7}}, "states_at_the_fermi_level_per_eV_per_atom": 0.063, "mean_states_per_eV_per_atom_in_ranges_from_the_fermi_level": {"−1.5 to 0 eV": 1.02, "−0.3 to 0 eV": 0.37, "0 to 0.3 eV": 0.21, "0 to 1.5 eV": 0.22}, "shares_at_the_fermi_level_percent": {"Br 4p": 76, "Ag 4d": 19, "Cu 3d": 3, "the rest": 2}, "states_at_the_fermi_level_per_eV_per_atom_of_its_element": {"Ag 4d": 0.053, "Cu 3d": 0.018, "Br 4p": 0.071}}, "structure": {"cell": {"a": 6.433, "b": 6.856, "c": 11.958, "beta": 114.89}, "sites": [["Ag", "4e", 0.3353, 0.1376, 0.834], ["Cu", "2a", 0, 0, 0], ["Br", "4e", 0.099, 0.1939, 0.4344], ["Br", "4e", 0.2249, 0.678, 0.4163], ["Br", "4e", 0.4184, 0.0348, 0.2596]], "relaxed_in": "r²SCAN+U+rVV10 (U = 3 eV on Cu)", "starting_structure": "a calculated one from the Alexandria database"}, "ground_state": {"method": "r²SCAN+U+rVV10", "program": "our DFT code", "energy_above_hull_meV_per_atom": 19, "magnetic_order": "antiferromagnetic"}, "notes_on_the_results": {"notes": ["Within 1.5 eV of the Fermi level the density of states, per eV and atom and averaged over about 0.1 eV, is highest (1.79) at −0.85 eV. It stays above half of that from −2.08 to −0.68 eV, which reaches beyond those 1.5 eV. Within 1.5 eV of the Fermi level it is lowest (0.000) at the upper end of that range.", "The remaining notes are on the crystal's structure and ground state.", "The crystal's strongest bonds, judged by their lengths, formed layers before its relaxation, and now form a three-dimensional network.", "The electrons with a U may settle in several states, and this is the lowest that a search found in this cell.", "The crystal comes out as a metal with its U, which suits insulators: a U favours moments, and an order of charges or orbitals that would open a gap can be missed."]}, "run_times": {"this_property": ["Our DFT code, r²SCAN+U+rVV10 single point with density of states (36 atoms, 3×3×3 k-mesh, 294-point k-mesh for the density of states, spin-polarised): 21 min on 16 vCPUs (Intel Xeon)."]}}